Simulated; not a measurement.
{"formula": "Cs2Li2P2Se6", "space_group": "C2/m", "property": "electric field gradients and quadrupole couplings", "method": {"name": "r²SCAN+rVV10", "program": "dft", "known_error": "In our tests on 74 crystals, 83 quadrupole couplings of various elements lay typically 10% from the measured ones, and within 25% four times in five, though small ones can be far off."}, "notes": ["The gradients are for atoms at rest. Vzz is the tensor's principal value of largest size. A coupling is the size of eQVzz/h, for the isotope's tabulated quadrupole moment Q (Stone, IAEA, INDC(NDS)-0833, 2021). A site's number counts its element's sites in the structure's order.", "The remaining notes are on the crystal's structure and ground state.", "The gap in r²SCAN+rVV10 is typically 20 to 30% too narrow, by our tests."], "caution": "Some of these results are doubtful; see the notes after them.", "structure": {"cell": {"a": 13.009, "b": 7.549, "c": 7.357, "beta": 99.39}, "sites": [["Cs", "4i", 0.1587, 0, 0.3357], ["Li", "4g", 0, 0.3132, 0], ["P", "4i", 0.4804, 0, 0.3435], ["Se", "4i", 0.372, 0, 0.7644], ["Se", "8j", 0.1046, 0.2546, 0.7372]], "relaxed_in": "r²SCAN+rVV10", "starting_structure": "a calculated one from the Alexandria database"}, "values": {"sites": {"Cs": {"Vzz_1e21_V_per_m2": 7.5, "asymmetry": 0.31, "isotope": "133Cs", "quadrupole_coupling_size_MHz": 0.622, "highest_NQR_line_MHz": 0.132}, "Li": {"Vzz_1e21_V_per_m2": 0.157, "asymmetry": 0.8, "Vzz_axis": "along b (towards a neighbouring Li)", "isotope": "7Li", "quadrupole_coupling_size_MHz": 0.152, "highest_NQR_line_MHz": 0.084}, "P": {"Vzz_1e21_V_per_m2": 0.33, "asymmetry": 0.12}, "Se1": {"Vzz_1e21_V_per_m2": 46.2, "asymmetry": 0.25}, "Se2": {"Vzz_1e21_V_per_m2": 48.4, "asymmetry": 0.19}}}, "ground_state": {"method": "r²SCAN+rVV10", "program": "dft", "energy_above_hull_meV_per_atom": 23, "magnetic_order": "none"}, "notes_on_the_results": {"notes": ["Where the asymmetry is near 1, Vzz's sign and axis say little."]}, "run_times": {"this_property": ["r²SCAN+rVV10 single point with electric field gradients (12 atoms, 5×5×5 k-mesh): 17 s on 16 vCPUs (Intel Xeon)."]}}